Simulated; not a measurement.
{"material": "amorphous Ge₂₅Sb₂₅Se₅₀", "nominal_atomic_percent": {"Ge": 25.0, "Sb": 25.0, "Se": 50.0}, "how_its_cells_were_made": "A learned potential (a NEP) cooled 6 melts of about 96 atoms (starting temperature 1200 K) at 0.7 K/ps, under 0.3 GPa, and another, PET-MAD, annealed them. VASP, in r²SCAN+rVV10 without spin, then relaxed each glass's atoms and volume at 0 K. The melts were cooled under a load, which was chosen to bring six trial glasses near their measured densities. So fast a quench leaves more disorder than a real glass has, and the composition may really crystallise or unmix.", "cell": "Number 3 of 6. One cell's values scatter about the glass's.", "atoms_in_the_cell": {"Ge": 24, "Sb": 24, "Se": 48}, "structure": {"method": "A learned potential's quench, last relaxed in r²SCAN+rVV10 by our DFT code.", "cubic_cell_side_angstrom": 14.11, "positions_angstrom": {"Ge": [[10.58, 12.47, 6.65], [7.54, 5.86, 8.22], [2.1, 8.34, 10.64], [6.29, 12.5, 11.45], [11.97, 2.19, 11.43], [9.65, 2.57, 2.36], [12.4, 12.42, 11.62], [0.0, 10.76, 12.33], [8.79, 6.73, 4.99], [1.82, 4.07, 3.84], [5.2, 5.16, 6.13], [4.39, 1.71, 4.25], [9.72, 8.99, 6.09], [1.54, 13.83, 9.42], [12.09, 8.49, 3.46], [13.6, 10.76, 2.01], [4.56, 12.29, 5.11], [2.94, 5.9, 6.99], [13.47, 5.49, 11.67], [2.27, 11.42, 8.89], [9.92, 3.27, 6.53], [11.83, 0.1, 9.94], [6.59, 9.68, 3.74], [13.0, 11.96, 7.09]], "Sb": [[13.34, 2.13, 14.01], [1.94, 2.85, 10.97], [12.49, 4.9, 14.07], [6.5, 3.32, 13.06], [0.49, 7.81, 8.53], [5.58, 4.09, 3.57], [4.79, 5.6, 13.52], [13.11, 5.58, 5.43], [6.55, 12.0, 7.33], [9.9, 5.12, 12.95], [6.43, 7.88, 0.23], [0.79, 11.2, 5.39], [1.41, 6.84, 12.74], [5.05, 5.94, 10.64], [12.23, 2.06, 2.67], [8.51, 1.65, 8.28], [10.94, 13.59, 2.86], [9.53, 13.16, 9.0], [3.4, 1.25, 0.01], [9.31, 12.09, 13.27], [4.35, 11.14, 1.19], [7.41, 9.69, 9.04], [7.33, 0.43, 5.98], [13.04, 8.38, 13.08]], "Se": [[8.66, 3.5, 4.47], [0.26, 8.62, 2.75], [11.56, 13.48, 13.64], [2.39, 13.01, 6.2], [4.06, 10.15, 4.0], [9.79, 5.63, 7.35], [5.18, 12.98, 9.38], [13.49, 0.08, 8.12], [12.12, 7.33, 10.86], [12.29, 3.26, 6.27], [11.26, 10.14, 1.93], [4.59, 12.69, 13.06], [10.64, 10.79, 11.45], [1.37, 4.19, 6.2], [1.75, 3.35, 0.06], [13.98, 5.08, 3.02], [6.25, 3.9, 7.92], [4.49, 1.91, 11.79], [2.21, 8.12, 6.56], [8.62, 0.47, 2.06], [9.95, 9.36, 8.48], [2.45, 1.75, 8.63], [13.39, 3.72, 10.03], [10.98, 6.39, 3.49], [10.98, 0.3, 5.35], [4.94, 13.82, 3.12], [2.22, 10.68, 11.4], [2.18, 5.53, 9.22], [6.35, 7.29, 6.69], [4.0, 8.73, 0.27], [13.81, 10.58, 8.89], [8.58, 4.3, 1.0], [8.1, 14.02, 11.96], [9.81, 3.29, 11.13], [1.02, 0.44, 11.68], [12.14, 9.11, 5.75], [6.65, 7.35, 2.79], [7.25, 10.31, 11.6], [4.43, 8.42, 10.23], [7.64, 6.58, 10.46], [6.88, 10.93, 1.56], [5.65, 2.1, 1.09], [9.08, 11.19, 5.25], [2.09, 1.76, 3.57], [14.02, 12.62, 3.41], [3.48, 5.52, 3.06], [0.87, 11.55, 0.29], [4.9, 1.27, 6.56]]}}, "density": {"method": "The volume that VASP's r²SCAN+rVV10 gave after the learned potential's quench.", "known_error": "It was about 4% under the measured density in 32 chalcogenide glasses and films.", "g_per_cm3": 5.0}, "thermal_conductivity": {"method": "Calculated by the harmonic theory of Allen and Feldman, in r²SCAN+rVV10 without spin, by our plane-wave PAW DFT code. That relaxed the cell's atoms again at its volume, to 0.003 eV/Å, and found its force constants by perturbation theory, at 300 eV and Γ. They were interpolated to 4×4×4 wavevectors. The long-ranged forces of the Born charges are left out in this cell, where the filled and empty levels at that k-point, which may be a defect's, lie within 0.5 eV, and the levels there are smeared by 0.05 eV. A mode's diffusivity sums its couplings to the others by the heat flux, and we gave that sum's delta function a Gaussian's standard deviation of 0.39 meV, which is four spacings of the lower half of the modes. The modes have Bose–Einstein statistics, and the structure is frozen at every temperature. Anharmonicity, the long free paths of sound waves, any electrons' heat and a film's interfaces are left out.", "known_error": "It usually reads low, and it failed its check on changes. For about 35 chalcogenide glasses and films at room temperature, it gave a median of about 0.75 of the measured value, and 0.6 to 1.15 for eight in ten. Most bulk selenides read about 0.7, as did Ge₂Sb₂Te₅, the best-measured film, while one laboratory's films and two Te-rich glasses mostly read high. It followed the changes among bulk Ge–Ga–Se glasses, but among like tellurides it did worse than assuming none. Other temperatures are unchecked, and many such glasses soften or crystallise below 600 K.", "at_300_k_w_per_m_k": 0.161, "along_x_y_and_z_at_300_k_w_per_m_k": [0.159, 0.167, 0.156], "by_temperature_w_per_m_k": {"100 K": 0.147, "150 K": 0.155, "200 K": 0.158, "250 K": 0.16, "300 K": 0.161, "400 K": 0.162, "500 K": 0.162, "600 K": 0.162}}, "run_times": ["r²SCAN+rVV10 relaxation, perturbation theory and Allen–Feldman sums in our DFT code (96 atoms): 950 s on 16 vCPUs (AMD EPYC)."]}